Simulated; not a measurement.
{"formula": "Li2ScPuS4", "space_group": "P2/m", "property": "relaxed structure and formation energy", "method": {"name": "r²SCAN", "program": "dft", "known_error": "On compounds of Pa to Cm in our tests, with or without rVV10, it missed over 50 measured formation enthalpies by 0.07 to 0.08 eV per atom and 147 volumes by 2.2% on average."}, "notes": ["A learned potential took the relaxation's first steps, and DFT finished it. No distortion of lower symmetry was looked for, except any that an order of spins or orbitals brings, so the crystal may be unstable against one.", "The values with spin–orbit coupling rest on a further run, with no atom moved and the spins started along c. All the others leave it out. With Pa to Cm we haven't tested the coupling's effect on the formation energy against measurement, and it can differ much between functionals and between programs.", "The hull is built from a list of measured and predicted phases of these elements, in the same method. Most of those were relaxed by a learned potential and then loosely by DFT, which in a few left the potential's cell as it was.", "In our tests the cohesive energies of 22 transition metals missed by 0.4 eV per atom on average, and a compound carries its elements' errors in proportion.", "In our tests the cohesive energies of Th to Cm missed by up to 1 eV per atom.", "The density takes Pu's mass number as 244.", "A label such as Li1 counts that element's sites, in the structure's order.", "The formation energy is relative to bcc Li, hcp Sc (ferromagnetic in r²SCAN, unlike the real metal; the moments lower that metal by about 40 meV per Sc atom), distorted δ-Pu (not its usual form, antiferromagnetic in r²SCAN, unlike the real metal) and orthorhombic S₈.", "Our list of phases has no other structure of this formula, so none was compared.", "A partly filled 5f shell has several states in r²SCAN, and a calculation can end in one that is up to 0.1 eV per atom above the lowest, with another gap and another ranking of the magnetic orders.", "The moments on plutonium are the spins alone, without the orbital moment, which opposes the spin and is usually as large or larger. The real moments on plutonium, and their order, may be quite different, or they may vanish. With five 5f electrons plutonium's real moment is about 1 μB at most, and with six it is zero, so a larger spin here doesn't mean a larger real moment.", "Plutonium has no stable isotope, so this crystal is radioactive.", "Its two gaps alone don't show whether spin–orbit coupling has inverted the bands.", "With spin–orbit coupling a gap in r²SCAN is usually too narrow, unless the bands are inverted, so it needn't be nearer the real one than the gap without.", "r²SCAN can choose the wrong magnetic order, or give one to a crystal that really has none."], "caution": "Some of these results are doubtful; see the notes after them.", "values": {"formation_energy_eV_per_atom": -1.942, "energy_above_hull_meV_per_atom": 30, "cohesive_energy_eV_per_atom": 4.72, "band_gap_eV": 0.56, "gap_is_direct": false, "least_direct_gap_eV": 0.6, "density_g_per_cm3": 4.54, "volume_Å3_per_atom": 19.72, "magnetic_order": "ferromagnetic", "kind_of_order_is_decided_in_this_method": false, "net_moment_μB_per_formula_unit": 5.0, "formation_energy_with_spin_orbit_eV_per_atom": -1.935, "band_gap_with_spin_orbit_eV": 0.29, "dimensions_of_bonding": 3, "is_polar": false, "nearest_neighbours_Å": {"Sc–S": 2.6, "Li–S": 2.65, "Pu–S": 2.75}, "neighbours": {"Li1": "6 S (4 at 2.65 and 2 at 2.66 Å) [LiS₆ octahedron, angles 87 to 93°]", "Li2": "6 S (4 at 2.77 and 2 at 2.80 Å) [LiS₆ octahedron, angles 87 to 93°]", "Sc": "6 S (2 at 2.60 and 4 at 2.64 Å) [ScS₆ octahedron, angles 86 to 94°]", "Pu": "6 S at 2.75 Å [PuS₆ octahedron, angles 85 to 95°]", "S1": "2 Sc at 2.64 Å, 3 Li (1 at 2.66 and 2 at 2.77 Å) and 1 Pu at 2.75 Å", "S2": "1 Sc at 2.60 Å, 3 Li (2 at 2.65 and 1 at 2.80 Å) and 2 Pu at 2.75 Å"}, "shortest_distances_of_other_pairs_Å": {"Li–Sc": 3.78, "Li–Pu": 3.78, "Li–Li": 3.86, "Sc–Pu": 3.86, "Sc–Sc": 3.86, "Pu–Pu": 3.86}, "lowest_mixture_of_other_formulas": [{"formula": "LiScS2", "space_group": "R-3m", "share_of_atoms": 0.5, "formation_energy_eV_per_atom": -2.023, "structure_is_from": "the Materials Project"}, {"formula": "Pu2S3", "space_group": "Pnma", "share_of_atoms": 0.312, "formation_energy_eV_per_atom": -2.167, "structure_is_by_analogy": true}, {"formula": "Li2S", "space_group": "Fm-3m", "share_of_atoms": 0.188, "formation_energy_eV_per_atom": -1.511, "structure_is_from": "the Materials Project"}], "energy_above_that_mixture_meV_per_atom": 30}, "structure": {"cell": {"a": 6.513, "b": 3.86, "c": 6.68, "beta": 110.09}, "sites": [["Li", "1a", 0, 0, 0], ["Li", "1f", 0, 0.5, 0.5], ["Sc", "1e", 0.5, 0.5, 0], ["Pu", "1g", 0.5, 0, 0.5], ["S", "2m", 0.258, 0, 0.7663], ["S", "2n", 0.2502, 0.5, 0.2321]], "relaxed_in": "r²SCAN", "before_relaxation": {"source": "a calculated one from the Alexandria database", "space_group": "P2/m", "cell": {"a": 6.499, "b": 3.839, "c": 6.629, "beta": 110.1}, "sites": [["Li", "1a", 0, 0, 0], ["Li", "1f", 0, 0.5, 0.5], ["Sc", "1e", 0.5, 0.5, 0], ["Pu", "1g", 0.5, 0, 0.5], ["S", "2m", 0.256, 0, 0.7639], ["S", "2n", 0.2518, 0.5, 0.2373]]}}, "notes_on_the_results": {"notes": ["Another state ties with parallel spins, which are shown by convention.", "Through its 6 S, Li1 shares edges with 6 Li, 4 Sc and 2 Pu, and corners with 6 Pu. Through its 6 S, Li2 shares edges with 6 Li, 2 Sc and 4 Pu, and corners with 6 Sc. Through its 6 S, Sc shares edges with 6 Li, 2 Sc and 4 Pu, and corners with 6 Li. Through its 6 S, Pu shares edges with 6 Li, 4 Sc and 2 Pu, and corners with 6 Li.", "The magnetic order is undecided, since the lowest states are too close to rank with confidence.", "The band gap is indirect, from the zone-boundary point k = (0.5, 0, 0) to the zone-boundary point k = (0.5, 0.5, −0.5). Both edges of the gap belong to the majority spin. The least direct gap within one spin lies at Γ. r²SCAN puts the filled 5f levels of plutonium too high and the empty ones too low, so the real gap may be much wider than r²SCAN's. Here k is in the reciprocal axes of the conventional cell."]}, "run_times": {"relaxation_and_ground_state": ["The learned potential PET-OMat, first guess at the structure, which DFT may not use (8 atoms): 8 s on 4 vCPUs (AMD EPYC).", "r²SCAN single point, 12 runs (spin-polarised): from 30 s (8 atoms, 54 k-points) to 92 s (16 atoms, 40 k-points, light settings) on 4 vCPUs (Intel Xeon), summing to 9.6 min.", "r²SCAN single point, 4 runs (spin-polarised): from 17 s (8 atoms, 288 k-points) to 54 s (8 atoms, 256 k-points) on 16 vCPUs (Intel Xeon), summing to 2.1 min.", "r²SCAN relaxation (8 atoms, 120 k-points, spin-polarised, 8 steps): 2.1 min on 16 vCPUs (Intel Xeon).", "r²SCAN single point with band energies, 3 runs (8 atoms, 288 k-points, spin-polarised): from 23 s (bands at 36 k-points) to 35 s (bands at 8 k-points) on 16 vCPUs (Intel Xeon), summing to 92 s.", "r²SCAN single point with band energies (8 atoms, 80 k-points, bands at 18 k-points, spin-polarised): 46 s on 4 vCPUs (Intel Xeon).", "r²SCAN+SOC single point with band energies, 2 runs (8 atoms, 80 k-points): 67 s (bands at 18 k-points) and 1.9 min (with a search for the band edges over many further k-points) on 16 vCPUs (Intel Xeon).", "Together these used 3.0 vCPU-hours."]}}